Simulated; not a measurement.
{"formula": "NiFeCr4S8", "space_group": "F-43m", "property": "a calculation that gave no result", "of": {"calculation": "the dielectric response"}, "method": {"name": "the dielectric response, for the crystal as relaxed in r²SCAN", "program": "dft"}, "notes": ["Perturbation theory here doesn't take r²SCAN with spin. So this calculation moves atoms for the vibrations and the Born charges, and takes the electronic permittivity from HSE06, or failing that from PBEsol. It also repeats the whole in PBEsol, for comparison. But where the gap on the k-mesh is under 0.3 eV, it first relaxes the crystal again, with a U or in PBEsol, and in PBEsol perturbation theory gives everything.", "The remaining notes are on the crystal's structure and ground state.", "r²SCAN can give a metal moments that are too large, or that the real one lacks, and can choose the wrong order."], "caution": "The crystal's structure or ground state is in some doubt; see the notes after the results.", "structure": {"cell": {"a": 9.885}, "sites": [["Ni", "4a", 0, 0, 0], ["Fe", "4c", 0.25, 0.25, 0.25], ["Cr", "16e", 0.6267, 0.6267, 0.6267], ["S", "16e", 0.3827, 0.3827, 0.3827], ["S", "16e", 0.8682, 0.8682, 0.8682]], "relaxed_in": "r²SCAN", "starting_structure": "a calculated one from the Materials Project"}, "ground_state": {"method": "r²SCAN", "program": "dft", "energy_above_hull_meV_per_atom": 0, "magnetic_order": "ferrimagnetic"}, "notes_on_the_results": {"notes": ["With an atom moved, the magnetic atoms' orbitals changed their filling, so the response couldn't be followed.", "The remaining notes are on the crystal's structure and ground state.", "A distortion to a lower symmetry strains the crystal by up to 2.0% and shifts atoms by up to 0.07 Å, which is averaged out in the structure that is given.", "The ground state's bands, in r²SCAN, touch or overlap only slightly, and that functional can close a real gap."]}, "run_times": {"this_calculation": ["r²SCAN+U single point, 6 runs (14 atoms, spin-polarised): from 14 s (3×3×3 k-mesh, light settings) to 58 s (6×6×6 k-mesh) on 4 vCPUs (Intel Xeon), summing to 3.4 min.", "r²SCAN+U search for the lowest filling of the orbitals, 2 runs (14 atoms, spin-polarised, light settings): 12 s (2×2×2 k-mesh) and 56 s (16 k-points) on 4 vCPUs (Intel Xeon).", "r²SCAN+U relaxation (14 atoms, 75 k-points, spin-polarised, 6 steps): 11 s on 16 vCPUs (AMD EPYC).", "r²SCAN+U single point with band energies, 2 runs (14 atoms, 192 k-points, spin-polarised): 20 s (bands at 7 k-points) and 42 s (bands at 60 k-points) on 16 vCPUs (Intel Xeon).", "r²SCAN+U single point with Berry-phase polarisation (14 atoms, 6×6×6 k-mesh, spin-polarised): 64 s on 4 vCPUs (Intel Xeon).", "r²SCAN+U single point with Berry-phase polarisation, 16 runs (14 atoms, 6×6×6 k-mesh, spin-polarised): 33 s to 4.6 min each on 16 vCPUs, summing to 29 min.", "Together these used 8.3 vCPU-hours."]}}